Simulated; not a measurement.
{"formula": "Ag3(SeO4)F", "space_group": "P-43m", "property": "effective masses", "method": {"name": "r²SCAN without spin–orbit coupling or phonons, as the bare bands' conductivity masses, averaged over each edge's carriers at 300 K", "program": "The DFT code and BoltzTraP2 26.3.1"}, "notes": ["The distance to the next band is the least at one k-point, among the states within 0.1 eV of the edge.", "The remaining notes are on the crystal's structure and ground state.", "r²SCAN puts Cu's and Ag's filled d levels too high, so such a compound's gap is typically 0.8 to 1.5 eV too narrow, and can close."], "caution": "Some of these results are doubtful; see the notes after them.", "values": {"electron_mass_mₑ": 0.35, "electron_density_of_states_mass_mₑ": 0.35, "effective_density_of_conduction_states_at_300_K_per_cm3": 5.1e+18, "conduction_bottom_at": "Γ", "distance_to_the_next_conduction_band_eV": 4.63, "hole_mass_mₑ": 2.0, "hole_density_of_states_mass_mₑ": 3.8, "effective_density_of_valence_states_at_300_K_per_cm3": 1.8e+20, "valence_top_at": "M", "distance_to_the_next_valence_band_eV": 0.1}, "structure": {"cell": {"a": 5.101}, "sites": [["Ag", "3c", 0, 0.5, 0.5], ["Se", "1a", 0, 0, 0], ["O", "4e", 0.1874, 0.1874, 0.1874], ["F", "1b", 0.5, 0.5, 0.5]], "relaxed_in": "r²SCAN", "starting_structure": "a calculated one, made by putting other elements into a structure from the Materials Project or the Crystallography Open Database and relaxing it with the learned potential PET-OMat"}, "ground_state": {"method": "r²SCAN", "program": "dft", "energy_above_hull_meV_per_atom": 18, "magnetic_order": "none"}, "notes_on_the_results": {"notes": ["The gap of these bands, 0.67 eV, is well under HSE06's with spin–orbit coupling, 1.97, so their edges may be other states than the real ones, or have other shapes."], "on_the_method": {"known_error": "These bands' gap is far from HSE06's, which our tests don't cover, and a light band's mass can then be off by a factor of two or more."}}, "run_times": {"this_property": ["r²SCAN single point with band energies, 4 runs (9 atoms, 250 k-points): from 7 s (bands at 28 k-points) to 21 s (bands at 130 k-points) on 4 vCPUs (AMD EPYC), summing to 50 s.", "r²SCAN single point with band energies, 2 runs (9 atoms, 250 k-points, bands at 320 k-points): 9 to 14 s each on 16 vCPUs (AMD EPYC).", "BoltzTraP2, band interpolation and Boltzmann transport (9 atoms, 6 bands, 155 irreducible k-points): 11 s on 4 vCPUs (AMD EPYC).", "Together these used 10 vCPU-minutes."]}}